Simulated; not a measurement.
{"formula": "YCd3", "space_group": "Fm-3m", "property": "phonon-limited electrical resistivity", "method": {"name": "Harmonic phonons and their coupling to the electrons by linear response in r²SCAN, without spin–orbit coupling, and then the Boltzmann equation, whose result our own script scales to the converged plasma energy", "program": "dft", "known_error": "In our tests it gave 0.35 to 1.6 times the measured resistivities of 37 compounds, and typically 0.85 times."}, "notes": ["The mesh of phonons stands for a supercell 12 Å wide. The electrons' smearing of 0.4 eV, with which the phonons were calculated, can hide a weak charge-density wave. For the sums over the Fermi surface, the phonons and their coupling were interpolated onto a much denser mesh.", "The wire is a square one along an edge of the cubic cell, whose walls scatter every electron diffusely. Wires in other directions may differ: in our two tests on cubic metals, they gave up to 7% more in NiAl, and about twice as much in ReO₃.", "In our tests on 20 superconductors, λ in r²SCAN was typically 1.5 times the value inferred from experiment.", "The remaining notes are on the crystal's structure and ground state.", "A real form can lie above another if it is made at high pressure or temperature. DFT can also misrank two forms, as r²SCAN puts rutile above anatase, and hcp Co above bcc."], "caution": "Some of these results are doubtful; see the notes after them.", "structure": {"cell": {"a": 7.13}, "sites": [["Y", "4a", 0, 0, 0], ["Cd", "4b", 0.5, 0.5, 0.5], ["Cd", "8c", 0.25, 0.25, 0.25]], "relaxed_in": "r²SCAN", "starting_structure": "a calculated one from the Materials Project"}, "values": {"resistivity_300K_microohm_cm": 15, "resistivity_rise_300K_percent_per_K": 0.34, "resistivity_77K_microohm_cm": 3.1, "resistivity_of_8nm_wire_along_best_of_three_axes_300K_microohm_cm": 27, "current_weighted_mean_free_path_300K_nm": 11, "drude_lifetime_300K_fs": 12, "electronic_thermal_conductivity_by_wiedemann_franz_300K_W_per_m_K": 50, "plasma_energy_eV": 5.4, "root_mean_square_fermi_speed_1e6_m_per_s": 0.91, "states_of_both_spins_at_fermi_level_per_eV_per_atom": 0.3, "electron_phonon_coupling_lambda": 0.33, "transport_electron_phonon_coupling": 0.36, "phonon_energy_below_which_half_of_the_transport_coupling_lies_meV": 7.8, "phonon_energy_below_which_half_of_the_resistivity_at_77K_lies_meV": 7.2}, "ground_state": {"method": "r²SCAN", "program": "dft", "energy_above_hull_meV_per_atom": 22, "magnetic_order": "none"}, "notes_on_the_results": {"notes": ["In μΩ cm, the resistivity is 1207 times the transport coupling, λ_tr, over the square of the plasma energy in eV, times 0.99 for how fully 300 K excites the phonons, and times 0.99 for the rest: the current favours the states that scatter least, and the bands change within kT of the Fermi level. The rise with temperature and the value at 77 K are by Ziman's formula, which at 77 K lay 10 to 80% above the full Boltzmann equation in our tests.", "The mean free path isn't scaled to the converged plasma energy, and its convergence with the mesh for the Fermi surface wasn't checked. With an eighth of the points on the mesh for the Fermi surface, the resistivity comes out within 1%, and the wire's differs by under 1%. The full mesh's density of states is within 3% of the converged one. The phonons' own mesh wasn't refined. At q = (0.5, 0.5, 0.5) in the reciprocal axes of the cell that is given, where a distortion would double the primitive cell, the phonons are merely interpolated, so an instability there could be missed.", "The remaining notes are on the crystal's structure and ground state.", "The crystal lies 22 meV per atom above another structure of this formula, a measured one (COD 1524117) in space group Cmcm."]}, "run_times": {"this_property": ["r²SCAN single point (4 atoms, 5×5×5 k-mesh): 5 s on 4 vCPUs (Intel Xeon).", "r²SCAN relaxation, 2 runs (4 atoms): 9 s (432 k-points, 3 steps) and 10 s (13×13×13 k-mesh, 2 steps) on 4 vCPUs (Intel Xeon).", "r²SCAN DFPT electron–phonon coupling with its ground state, Boltzmann resistivity and Eliashberg equations (4 atoms, 432 k-points, 16-point q-mesh, 8,192-point fine k- and q-mesh): 7.2 min on 16 vCPUs (Intel Xeon).", "Together these used 2.0 vCPU-hours."]}}